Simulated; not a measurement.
{"formula": "SrSiF6", "space_group": "Fm-3m", "property": "refractive index and optical absorption", "method": {"name": "r²SCAN by independent particles, moved to HSE06's gap, without excitons, local fields, phonons or spin–orbit coupling", "program": "dft", "known_error": "In our tests on 54 crystals with direct gaps over 1.2 eV, it missed the refractive index measured below the gap by 3% on average, while Abbe numbers were about a quarter too high, and absorption near the edge was often only half the measured."}, "notes": ["The onsets rest on HSE06's gap, which is too narrow in such halides, and leave out excitons, which lower a real edge and so take back part of that error. In our tests on five, that gap lay from 1.5 eV under the measured edge of absorption to 0.3 above it.", "The remaining notes are on the crystal's structure and ground state.", "The gap of a halide in r²SCAN is typically 25 to 35% too narrow, by our tests."], "structure": {"cell": {"a": 8.198}, "sites": [["Sr", "4a", 0, 0, 0], ["Si", "4b", 0.5, 0.5, 0.5], ["F", "24e", 0.2936, 0, 0]], "relaxed_in": "r²SCAN", "starting_structure": "a calculated one from the Open Quantum Materials Database"}, "values": {"refractive_index_at_long_wavelengths": 1.32, "electronic_permittivity": 1.73, "refractive_index_at_589_nm": 1.32, "abbe_number": 130, "onset_of_direct_absorption_at_1_per_μm_eV": 10.19, "onset_above_band_gap_eV": 0.87, "onset_of_direct_absorption_at_10_per_μm_eV": 10.64, "direct_absorption_at_589_nm_per_μm": 0, "efficiency_of_an_ideal_solar_cell_0.5_μm_thick_by_direct_absorption_percent": 0.0}, "ground_state": {"method": "r²SCAN", "program": "dft", "energy_above_hull_meV_per_atom": 42, "magnetic_order": "none"}, "notes_on_the_results": {"notes": ["Every transition is moved up by 1.34 eV, which makes the least direct gap 9.31 eV, as in HSE06. That is also its band gap.", "The transition across r²SCAN's least direct gap, at Γ, is forbidden or nearly so: its Kane energy 2|p|²/m is under 0.01 eV. The first transition at that point whose mean Kane energy is 1 eV or more lies 0.88 eV higher.", "Direct absorption that is under 1 per μm, but can still matter in a thick piece, begins at the least direct gap of 9.31 eV.", "Up to 16 eV, the mean ε₂, smoothed by 0.1 eV, has peaks of 1.5 at 12.3 eV, 1.3 at 13.3 eV, 0.86 at 14.0 eV and 0.95 at 14.6 eV.", "The remaining notes are on the crystal's structure and ground state.", "The crystal lies 42 meV per atom above another structure of this formula, one built by analogy with a form of BaSiF₆, in space group R-3m."]}, "run_times": {"this_property": ["HSE06 single point (8 atoms, 4×4×4 k-mesh): 6 s on 16 vCPUs (AMD EPYC).", "r²SCAN single point with independent-particle optics (8 atoms, 5×5×5 k-mesh, 68 bands, k·p interpolation between the k-points): 19 s on 4 vCPUs (AMD EPYC).", "r²SCAN single point with independent-particle optics (8 atoms, 5×5×5 k-mesh, 1 k-point for the optics, 28 empty bands): 5 s on 4 vCPUs (AMD EPYC).", "Together these used 3.2 vCPU-minutes."]}}